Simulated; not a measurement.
{"formula": "Cs2Cu3ZrF12", "space_group": "P2_1/m", "property": "electric field gradients and quadrupole couplings", "method": {"name": "r²SCAN+U (U = 3 eV on Cu)", "program": "dft", "known_error": "In our tests on 74 crystals, none a known magnet or with a U, 83 quadrupole couplings lay typically 10% from the measured ones, but small ones can be far off, and in four salts with nearly degenerate d orbitals Fe's Mössbauer splittings were mostly 1.6 to 3 times too large."}, "notes": ["The gradients are for atoms at rest. Vzz is the tensor's principal value of largest size. A coupling is the size of eQVzz/h, for the isotope's tabulated quadrupole moment Q (Stone, IAEA, INDC(NDS)-0833, 2021). A site's number counts its element's sites in the structure's order.", "The remaining notes are on the crystal's structure and ground state.", "In our tests on five chlorides and bromides, the gap in r²SCAN with a U was up to 1.5 eV too narrow. We have tested no fluoride, whose gap may be several eV too narrow.", "r²SCAN+U can choose the wrong magnetic order, or give one to a crystal that really has none."], "caution": "Some of these results are doubtful; see the notes after them.", "values": {"sites": {"Cs1": {"Vzz_1e21_V_per_m2": 3.73, "asymmetry": 0.95, "isotope": "133Cs", "quadrupole_coupling_size_MHz": 0.31, "highest_NQR_line_MHz": 0.06}, "Cs2": {"Vzz_1e21_V_per_m2": -7.76, "asymmetry": 0.68, "isotope": "133Cs", "quadrupole_coupling_size_MHz": 0.644, "highest_NQR_line_MHz": 0.131}, "Cu1": {"Vzz_1e21_V_per_m2": -23.6, "asymmetry": 0.32, "Vzz_axis": "at 89° to its shortest bond (to F)", "isotope": "63Cu", "quadrupole_coupling_size_MHz": 126, "highest_NQR_line_MHz": 63.9}, "Cu2": {"Vzz_1e21_V_per_m2": 23.6, "asymmetry": 0.73, "Vzz_axis": "towards a neighbouring F", "isotope": "63Cu", "quadrupole_coupling_size_MHz": 125, "highest_NQR_line_MHz": 68.1}, "Cu3": {"Vzz_1e21_V_per_m2": -24.0, "asymmetry": 0.07, "Vzz_axis": "at 90° to its shortest bond (to F)", "isotope": "63Cu", "quadrupole_coupling_size_MHz": 127, "highest_NQR_line_MHz": 63.8}, "Zr": {"Vzz_1e21_V_per_m2": 5.37, "asymmetry": 0.07, "isotope": "91Zr", "quadrupole_coupling_size_MHz": 22.9, "highest_NQR_line_MHz": 6.85}, "F1": {"Vzz_1e21_V_per_m2": 12.5, "asymmetry": 0.28}, "F2": {"Vzz_1e21_V_per_m2": -2.73, "asymmetry": 0.9}, "F3": {"Vzz_1e21_V_per_m2": -5.73, "asymmetry": 0.05}, "F4": {"Vzz_1e21_V_per_m2": 2.68, "asymmetry": 0.07}, "F5": {"Vzz_1e21_V_per_m2": 12.2, "asymmetry": 0.25}, "F6": {"Vzz_1e21_V_per_m2": 5.57, "asymmetry": 0.88}, "F7": {"Vzz_1e21_V_per_m2": 12.4, "asymmetry": 0.31}, "F8": {"Vzz_1e21_V_per_m2": 4.86, "asymmetry": 0.43}}}, "structure": {"cell": {"a": 7.748, "b": 7.141, "c": 10.269, "beta": 94.09}, "sites": [["Cs", "2e", 0.0145, 0.25, 0.6501], ["Cs", "2e", 0.5574, 0.25, 0.8758], ["Cu", "2a", 0, 0, 0], ["Cu", "2d", 0.5, 0, 0.5], ["Cu", "2e", 0.2172, 0.25, 0.2721], ["Zr", "2e", 0.7024, 0.25, 0.2605], ["F", "2e", 0.0166, 0.25, 0.9404], ["F", "2e", 0.4616, 0.25, 0.1728], ["F", "2e", 0.6041, 0.25, 0.4638], ["F", "2e", 0.9405, 0.25, 0.3538], ["F", "4f", 0.1426, 0.0491, 0.1587], ["F", "4f", 0.2304, 0.5728, 0.8828], ["F", "4f", 0.2956, 0.0587, 0.3964], ["F", "4f", 0.3524, 0.0195, 0.6726]], "relaxed_in": "r²SCAN+U (U = 3 eV on Cu)", "starting_structure": "a measured one from the Crystallography Open Database"}, "ground_state": {"method": "r²SCAN+U", "program": "dft", "energy_above_hull_meV_per_atom": 0, "magnetic_order": "ferrimagnetic", "kind_of_order_is_decided_in_this_method": false}, "notes_on_the_results": {"notes": ["By Löwdin's projections, Cu1's d orbitals hold 9.14 electrons, and dxy + dx²−y² − (dxz + dyz)/2 − dz² is −0.78, with z along the axis of Vzz; Cu2's d orbitals hold 9.15 electrons, and dxy + dx²−y² − (dxz + dyz)/2 − dz² is +0.72, with z along the axis of Vzz; Cu3's d orbitals hold 9.15 electrons, and dxy + dx²−y² − (dxz + dyz)/2 − dz² is −0.79, with z along the axis of Vzz. These counts move charge from anions to cations, so they compare only between sites with like neighbours, and to about 0.03 electron. A positive imbalance makes Vzz more positive, but uneven p orbitals, which aren't counted, often outweigh it.", "The gradients are those of the magnetic state, whose order, uneven filling of the orbitals or slight distortion can give a site a gradient or an asymmetry that the structure's symmetry forbids. Where it makes a site's atoms differ, the largest is given. Vzz runs from +11.4 to +12.2 at F5. An NQR line leaves out the hyperfine field of that order, which would split it.", "Where the asymmetry is near 1, Vzz's sign and axis say little.", "The remaining notes are on the crystal's structure and ground state.", "The magnetic order is undecided, since the lowest states are too close to rank with confidence. Its opposed Cu moments are equal, as in an antiferromagnet, and it counts as ferrimagnetic only because no symmetry relates their sites.", "In its magnetic order, a distortion shifts atoms by up to 0.01 Å, which is averaged out in the structure that is given.", "The electrons with a U may settle in several states, and this is the lowest that a search found in this cell."]}, "run_times": {"this_property": ["r²SCAN+U single point with electric field gradients (36 atoms, 96 k-points, spin-polarised): 2.6 min on 16 vCPUs (AMD EPYC).", "r²SCAN+U single point (36 atoms, 96 k-points, spin-polarised): 3.6 min on 16 vCPUs (AMD EPYC).", "Together these used 99 vCPU-minutes."]}}